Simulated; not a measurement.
{"formula": "Cs3BaPb2Br9", "space_group": "P-3m1", "property": "refractive index and optical absorption", "method": {"name": "r²SCAN+rVV10 by independent particles, moved to HSE06's gap, without excitons, local fields, phonons or spin–orbit coupling", "program": "dft", "known_error": "In our tests on 54 crystals with direct gaps over 1.2 eV, it missed the refractive index measured below the gap by 3% on average, while Abbe numbers were about a quarter too high, and absorption near the edge was often only half the measured."}, "notes": ["If p, d or f levels of Pb form a band edge, spin–orbit coupling mixes them, which can shrink the spread between polarisations.", "The onsets share the error of HSE06's gap. In our tests on ten halides of Tl or Pb, HSE06 without spin–orbit coupling missed the measured gap by 0.3 eV on average, either way.", "In our tests on five halides of Tl or Pb, HSE06's gap with the coupling was 0.4 to 1.0 eV narrower than the measured one.", "The remaining notes are on the crystal's structure and ground state.", "Without spin–orbit coupling, the gap in r²SCAN+rVV10 of a halide of Tl or Pb is typically about 10% too narrow.", "With spin–orbit coupling a gap in r²SCAN+rVV10 is usually too narrow, so it needn't be nearer the real one than the gap without."], "caution": "Some of these results are doubtful; see the notes after them.", "values": {"refractive_index_at_long_wavelengths": 1.86, "electronic_permittivity": 3.46, "refractive_index_at_589_nm": 1.93, "refractive_index_at_589_nm_by_polarisation": {"across c": 1.93, "along c": 1.94}, "birefringence_at_long_wavelengths": 0.009, "birefringence_at_589_nm": 0.01, "abbe_number": 16, "onset_of_direct_absorption_at_1_per_μm_eV": 3.76, "onset_above_band_gap_eV": 0.1, "onset_of_direct_absorption_at_10_per_μm_eV": 4.04, "direct_absorption_at_589_nm_per_μm": 0, "efficiency_of_an_ideal_solar_cell_0.5_μm_thick_by_direct_absorption_percent": 0.4}, "structure": {"cell": {"a": 8.325, "c": 10.876}, "sites": [["Cs", "1a", 0, 0, 0], ["Cs", "2d", "1/3", "2/3", 0.2714], ["Ba", "1b", 0, 0, 0.5], ["Pb", "2d", "1/3", "2/3", 0.8359], ["Br", "3e", 0.5, 0, 0], ["Br", "6i", 0.1633, 0.8367, 0.689]], "relaxed_in": "r²SCAN+rVV10", "starting_structure": "a calculated one from the Alexandria database"}, "ground_state": {"method": "r²SCAN+rVV10", "program": "dft", "energy_above_hull_meV_per_atom": 72, "magnetic_order": "none"}, "notes_on_the_results": {"notes": ["Every transition is moved up by 0.36 eV, which makes the least direct gap 3.66 eV, as in HSE06. That is also its band gap.", "The transition across r²SCAN+rVV10's least direct gap, at Γ, is allowed: its Kane energy 2|p|²/m is 2.22 eV, as a mean over polarisations (0.00 across c and 6.6 along c).", "Some polarisation reaches 1 per μm at 3.68 eV, and at 3.84 eV all of them do, a spread of 0.16 eV. By axis, it is first reached at 3.84 eV across c and 3.68 eV along c.", "Up to 11 eV, the mean ε₂, smoothed by 0.1 eV, has 6 peaks, of which the lowest in energy and the most prominent are 3.3 at 4.5 eV, 3.7 at 5.8 eV, 3.4 at 6.9 eV and 3.3 at 8.0 eV.", "Spin–orbit coupling, which is left out, narrows the least direct gap by 0.94 eV, and may move the onsets by as much. The Abbe number would be lower, with the edge so near to blue light. A solar cell's efficiency could be far from this one."]}, "run_times": {"this_property": ["HSE06 single point with band energies (15 atoms, 9 k-points, bands at 2 k-points): 34 s on 16 vCPUs (Intel Xeon).", "r²SCAN+rVV10 single point with independent-particle optics (15 atoms, 36 k-points, 177 bands, k·p interpolation between the k-points): 90 s on 4 vCPUs (Intel Xeon).", "r²SCAN+rVV10 single point with independent-particle optics (15 atoms, 36 k-points, 1 k-point for the optics, 46 empty bands): 55 s on 4 vCPUs (Intel Xeon).", "Together these used 19 vCPU-minutes."]}}